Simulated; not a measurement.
{"formula": "SnTe", "space_group": "Fm-3m", "property": "relaxed structure and ground state", "method": {"name": "PBEsol", "program": "dft", "in_general": "The crystal is relaxed with density functional theory in a plane-wave PAW code, using PBEsol, a GGA functional, with spin. DFT starts from a learned potential's guess (PET-MAD or PET-OMat) where that lies near the starting structure, and from the starting structure too where the guess goes far. A few collinear magnetic orders are tried wherever a moment survives, and the relaxation keeps the starting symmetry unless such an order lowers it. All this is at 0 K, for perfectly ordered crystals, without zero-point energy, spin–orbit coupling, a Hubbard U or long-range dispersion forces."}, "values": {"volume_Å3_per_atom": 31.02, "density_g_per_cm3": 6.59, "formation_energy_eV_per_atom": -0.279, "band_gap_eV": 0.0, "magnetic_order": "none"}, "structure": {"cell": {"a": 6.284}, "sites": [["Sn", "4a", 0, 0, 0], ["Te", "4b", 0.5, 0.5, 0.5]], "relaxed_in": "PBEsol", "starting_structure": "a measured one from the Crystallography Open Database", "before_relaxation": {"space_group": "Fm-3m", "cell": {"a": 6.32}, "sites": [["Sn", "4a", 0, 0, 0], ["Te", "4b", 0.5, 0.5, 0.5]]}}, "measured": ["Measured at an unlisted temperature: a = 6.320 Å (Russian Journal of Inorganic Chemistry 31, 729, 1986; COD 4031692). The relaxed volume is 1.7% smaller."], "notes_on_the_results": {"notes": ["Relaxed SnTe: space group Fm-3m, 2 atoms in the primitive cell, 31.02 Å³ per atom, 6.59 g/cm³", "Neighbours: Sn has 6 Te at 3.14 Å [SnTe₆ octahedron]. Te has 6 Sn at 3.14 Å.", "Formation energy: −0.279 eV per atom, from white Sn (space group I4_1/amd; PBEsol puts this form 26 meV per atom lower than grey Sn) and trigonal Te (space group P3_121).", "Magnetism: no moments survive from a start with parallel spins.", "Band gap (PBEsol): none, or under 0.05 eV, as the valence and conduction bands touch or nearly do. They are at most 0.02 eV apart, and the search goes no further. The density of states at the Fermi level, averaged over about 0.1 eV, is under 0.02 per eV per atom."]}, "run_times": {"this_calculation": ["PBEsol single point, 2 runs (2 atoms): 1 s (5×5×5 k-mesh, spin-polarised) and 1 s (9×9×9 k-mesh) on 4 vCPUs (Intel Xeon).", "PBEsol relaxation (2 atoms, 7×7×7 k-mesh, 5 steps): 3 s on 4 vCPUs (Intel Xeon).", "PBEsol single point with band energies, 7 runs (2 atoms, 7×7×7 k-mesh): from 1 s (bands at 23 k-points) to 6 s (bands at 30 k-points) on 4 vCPUs (Intel Xeon), summing to 20 s.", "Together these used 1.7 vCPU-minutes."]}}